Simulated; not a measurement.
{"material": "Pm-3m TiRu(100) on P6/mmm YB₂(10-11)", "family": "joints between two conductors", "design": {"substrate": "YB2", "film": "TiRu", "fit": 1}, "method": "One abrupt interface between two stoichiometric slabs in vacuum, at 0 K, with the film strained to the substrate. Indices are on the axes of each space group's standard setting. Each crystal was relaxed beforehand in r²SCAN+rVV10 in VASP. The learned potential PET-MAD ranked its faces and endings, and with D3 chose the arrangement, and but for magnetic metals and some other magnets set the film's thinning and inner displacements and each slab's far face, which DFT holds as they are. r²SCAN+rVV10 in our DFT code (PAW, 480 eV, dipole correction) relaxed up to 6 Å on each side of the interface, and the same atoms of each slab alone, for up to three pairs of endings. The values are those of the pair with the highest work of separation less the cost of its two cuts, which is the potential's less what the bare slabs gain in DFT.", "check_against_measurements": {"summary": "The works were compared with published values for 30 pairs. The 6 pairs of solid elements, whose values rest on estimated surface energies, were 0.27 J/m² off (root mean square), but the 24 of a metal on a carbide, nitride or boride, mostly measured as liquid drops and then raised by 28% (the median by which the solid metals' calculated surface energies exceed their liquids' measured surface tensions), were 1.3 J/m² too high on average, and their differences hardly beat predicting none (1.15 against 1.26 J/m²). The work functions of 41 faces, nearly all of elements, were 0.31 eV off, and 0.11 eV too low on average. Works between other compounds, and the distance, are unchecked. About a fifth of the library was added after this comparison: most of its magnets, ordered alloys and semimetals, every crystal of over 24 atoms, and those with Pr, Nd or a noble gas.", "properties": {"work of separation": {"bar": "missed, with an error in a change of 1.18 J/m², against a bar of 0.45 and 1.44 for predicting no change", "least_change_taken_as_resolved": "1.45 J/m²"}, "contact potential": {"bar": "missed, with an error in a change of 0.41 eV, against a bar of 0.30 and 0.82 for predicting no change", "least_change_taken_as_resolved": "0.45 eV"}}}, "warnings": ["Nothing tests how far the two crystals would react in time, or whether this interface could be grown. Other faces, endings or oxygen contents can give very different values."], "substrate": {"formula": "YB2", "space_group": "P6/mmm", "lattice_lengths_A": [3.296, 3.296, 3.86], "face": "(10-11)", "cells_in_the_ending": 1, "outer_planes_before_relaxing": "B, Y at 0.4 Å, B at 0.8 Å, B at 2.3 Å", "on_the_relaxed_bare_face": "each element's outermost atom lies at a depth of 0.0 Å for Y and 0.0 Å for B", "bare_work_function_eV": 3.35}, "film": {"formula": "TiRu", "space_group": "Pm-3m", "lattice_lengths_A": [3.064, 3.064, 3.064], "face": "(100)", "cells_in_the_ending": 1, "outer_planes_before_relaxing": "Ru, Ti at 1.5 Å", "on_the_relaxed_bare_face": "each element's outermost atom lies at a depth of 0.0 Å for Ru and 1.2 Å for Ti", "note": "The lattice lengths are the unstrained crystal's, and the bare levels the strained film's.", "bare_work_function_eV": 3.91}, "fit": "5 cells of TiRu(100) on 3 of YB₂(10-11), with [02-1] along [1-10-1], in 47.5 Å² and 94 atoms; the film is strained by +2.1% and −0.9% in the plane and +0.0% along its normal", "values": {"work_of_separation_J_per_m2": 3.99, "shortest_distance_across_A": 2.06, "contact_potential_eV": 0.56}, "standard_errors": {}, "definitions": {"work_of_separation_J_per_m2": "The energy to part the interface into two relaxed slabs, with the film still strained.", "shortest_distance_across_A": "The shortest distance between an atom of the substrate and one of the film.", "contact_potential_eV": "The film's work function less the substrate's, on the bare faces that join."}, "search": ["the learned potential PET-MAD, with D3's dispersion, relaxed 32 placings of 2 pairs of endings, and has a work of separation of 4.45 J/m² for this one", "YB₂ ends, before relaxing and in one cell of its face, in B, Y at 0.4 Å, B at 0.8 Å, B at 2.3 Å", "TiRu ends, before relaxing and in one cell of its face, in Ru, Ti at 1.5 Å"], "other_endings": ["in the same DFT with TiRu ending in Ti, Ru at 1.5 Å, which ranks 0.81 J/m² behind: contact potential +0.70 eV and work of separation 3.18 J/m², with a bare work function of 4.05 eV for TiRu and Ti–B nearest across (its joined cell's furthest atom, of Ti, moved 0.47 Å)"], "bonding": "shortest distance across 2.06 Å (Ru–B, the film's atom first); contacts within 1.17 times their covalent radii and 0.7 Å of both atoms' shortest: Ru–B 16.9 per nm² at 2.06–2.68 Å, Ru–Y 10.5 per nm² at 2.68–2.84 Å, Ti–Y 2.1 per nm² at 3.36 Å", "structure": {"cell_A": [[-4.944, -4.801, 0.0], [4.944, -4.801, 0.0], [0.0, 0.0, 38.4]], "symbols": "B Y B B Y B B Y B B Y B B Y B B Y B B Y B B Y B B Y B B Y B B Y B B Y B B Y B B Y B B Y B B Y B B Y B B Y B Ti Ru Ti Ru Ti Ru Ti Ru Ti Ru Ti Ru Ti Ru Ti Ru Ti Ru Ti Ru Ti Ru Ti Ru Ti Ru Ti Ru Ti Ru Ti Ru Ti Ru Ti Ru Ti Ru Ti Ru", "substrate_atoms": 54, "positions_from_the_learned_potential_A": [[-1.65, -1.63, 7.16], [0.0, -3.76, 7.12], [0.0, -1.08, 7.63], [-1.65, -4.65, 9.17], [-1.65, -2.01, 9.61], [-0.0, -4.11, 9.89], [0.0, -2.98, 11.48], [0.0, -0.29, 11.85], [-1.65, -2.41, 12.23], [3.3, -6.08, 13.76], [0.0, -3.39, 14.14], [-0.01, -0.71, 14.52], [-1.65, -4.38, 16.04], [-1.66, -1.71, 16.44], [0.0, -3.83, 16.82], [-0.01, -2.66, 18.31], [-1.69, -4.81, 18.7], [-1.64, -2.2, 19.08], [1.65, -1.63, 7.16], [3.3, -3.76, 7.12], [-1.65, -5.88, 7.63], [1.65, -4.65, 9.17], [1.65, -2.01, 9.61], [3.29, -4.11, 9.89], [-1.65, -7.78, 11.48], [-1.65, -5.09, 11.85], [1.65, -2.41, 12.23], [-3.3, -6.08, 13.76], [3.3, -3.39, 14.14], [-1.64, -5.51, 14.52], [1.65, -4.38, 16.04], [1.65, -1.7, 16.39], [3.31, -3.83, 16.79], [-1.66, -7.48, 18.26], [1.63, -4.71, 18.75], [1.73, -2.19, 18.91], [0.0, -6.43, 7.16], [-3.3, -3.76, 7.12], [1.65, -5.88, 7.63], [0.0, -9.45, 9.17], [-0.0, -6.81, 9.61], [-3.3, -4.11, 9.89], [1.65, -7.78, 11.48], [1.65, -5.09, 11.85], [0.0, -7.21, 12.23], [-0.0, -6.08, 13.76], [-3.3, -3.39, 14.14], [1.64, -5.51, 14.52], [-0.0, -9.19, 16.04], [0.02, -6.5, 16.46], [-3.31, -3.84, 16.81], [1.65, -7.53, 18.39], [4.88, -4.78, 18.76], [0.05, -6.94, 19.18], [-1.32, -2.95, 31.28], [2.63, -5.84, 29.88], [-1.32, -2.95, 28.29], [2.63, -5.84, 26.79], [-1.32, -2.96, 25.25], [2.64, -5.83, 23.79], [-1.31, -2.99, 22.18], [2.84, -5.86, 20.88], [0.66, -6.79, 31.28], [-0.33, -4.88, 29.88], [0.66, -6.8, 28.29], [-0.33, -4.88, 26.79], [0.66, -6.8, 25.24], [-0.33, -4.88, 23.78], [0.67, -6.81, 22.19], [-0.21, -5.06, 20.88], [4.62, -4.87, 31.28], [-1.32, -7.76, 29.88], [4.61, -4.87, 28.29], [-1.32, -7.76, 26.79], [4.61, -4.88, 25.22], [-1.33, -7.75, 23.72], [4.63, -4.87, 22.11], [-1.43, -7.68, 20.57], [1.65, -3.91, 31.28], [0.66, -2.0, 29.88], [1.64, -3.91, 28.29], [0.66, -2.0, 26.79], [1.64, -3.92, 25.25], [0.66, -2.0, 23.72], [1.65, -3.93, 22.2], [0.63, -2.21, 20.64], [-2.31, -5.83, 31.28], [-3.3, -3.92, 29.88], [-2.31, -5.84, 28.29], [-3.3, -3.92, 26.79], [-2.31, -5.84, 25.21], [-3.28, -3.92, 23.73], [-2.34, -5.83, 22.06], [-3.28, -3.61, 20.64]], "relaxed_positions_A": [[-1.65, -1.63, 7.16], [0.0, -3.76, 7.12], [0.0, -1.08, 7.63], [-1.65, -4.65, 9.17], [-1.65, -2.01, 9.61], [-0.0, -4.11, 9.89], [0.0, -2.98, 11.48], [0.0, -0.29, 11.85], [-1.65, -2.41, 12.23], [3.3, -6.08, 13.76], [0.0, -3.39, 14.14], [-0.01, -0.72, 14.52], [-1.65, -4.39, 16.04], [-1.66, -1.71, 16.45], [0.01, -3.83, 16.8], [-0.04, -2.66, 18.32], [-1.7, -4.8, 18.72], [-1.64, -2.19, 19.04], [1.65, -1.63, 7.16], [3.3, -3.76, 7.12], [-1.65, -5.88, 7.63], [1.65, -4.65, 9.17], [1.65, -2.01, 9.61], [3.29, -4.11, 9.89], [-1.65, -7.78, 11.48], [-1.65, -5.09, 11.85], [1.65, -2.41, 12.23], [-3.3, -6.08, 13.76], [3.3, -3.39, 14.14], [-1.64, -5.52, 14.53], [1.65, -4.39, 16.05], [1.64, -1.7, 16.41], [3.3, -3.84, 16.79], [-1.67, -7.47, 18.29], [1.63, -4.7, 18.79], [1.71, -2.17, 18.89], [0.0, -6.43, 7.16], [-3.3, -3.76, 7.12], [1.65, -5.88, 7.63], [0.0, -9.45, 9.17], [-0.0, -6.81, 9.61], [-3.3, -4.11, 9.89], [1.65, -7.78, 11.48], [1.65, -5.09, 11.85], [0.0, -7.21, 12.23], [0.0, -6.08, 13.76], [-3.3, -3.39, 14.14], [1.64, -5.52, 14.53], [-0.0, -9.19, 16.04], [0.02, -6.52, 16.47], [-3.31, -3.86, 16.8], [1.63, -7.52, 18.42], [4.89, -4.78, 18.79], [0.0, -6.94, 19.11], [-1.3, -2.96, 31.29], [2.65, -5.85, 29.9], [-1.3, -2.97, 28.31], [2.65, -5.85, 26.81], [-1.29, -2.97, 25.27], [2.66, -5.85, 23.81], [-1.29, -3.01, 22.23], [2.85, -5.91, 20.88], [0.68, -6.81, 31.29], [-0.31, -4.89, 29.9], [0.68, -6.81, 28.31], [-0.31, -4.89, 26.81], [0.68, -6.81, 25.26], [-0.31, -4.89, 23.81], [0.69, -6.82, 22.22], [-0.2, -5.03, 20.92], [4.64, -4.88, 31.29], [-1.3, -7.77, 29.9], [4.63, -4.89, 28.31], [-1.3, -7.77, 26.81], [4.64, -4.89, 25.24], [-1.3, -7.77, 23.75], [4.65, -4.88, 22.14], [-1.35, -7.72, 20.64], [1.67, -3.92, 31.29], [0.68, -2.01, 29.9], [1.67, -3.93, 28.31], [0.68, -2.01, 26.81], [1.67, -3.93, 25.26], [0.69, -2.01, 23.75], [1.68, -3.95, 22.21], [0.68, -2.21, 20.68], [-2.28, -5.85, 31.29], [-3.28, -3.93, 29.9], [-2.29, -5.85, 28.31], [-3.28, -3.93, 26.81], [-2.29, -5.85, 25.23], [-3.26, -3.94, 23.77], [-2.33, -5.85, 22.09], [-3.25, -3.69, 20.74]], "largest_force_eV_per_A": 0.049}, "run_times": ["structure search with the learned potential PET-MAD and D3 (94 atoms): 135 s on 16 vCPUs (AMD EPYC).", "r²SCAN+rVV10 relaxation of a slab in our DFT code, 5 runs (40 to 94 atoms): 25 to 142 s each on 16 vCPUs (AMD EPYC).", "r²SCAN+rVV10 single point of a slab in our DFT code, 5 runs (40 to 94 atoms): 36 to 181 s each on 16 vCPUs (AMD EPYC, Intel Xeon)."]}